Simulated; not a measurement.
{"material": "amorphous SiO₂/largely crystalline HfO₂ with an oxide layer of 75% Al and 25% Ca", "family": "dipole layers between amorphous silica and largely crystalline hafnia", "design": {"dopant": "Ca", "codopant": "Al", "share": 75}, "added_cations_1e14_per_cm2": {"Al": 5.44, "Ca": 1.81}, "method": "Learned potentials made this structure. NEP89 quenched the two films, and PET-MAD relaxed them, and then, with every mass set to 25 u, melted the middle of the stack at 5000 K, held it at 3200 K for 4.5 ps, cooled it to 1400 K in 9 ps and then to 100 K, and relaxed it. r²SCAN at 500 eV (PAW, Γ point, dipole correction) then relaxed it for up to 12 steps, towards 0.12 eV/Å. Atoms tagged 0 stayed where the potentials put them, and those tagged 2 moved as one body. The undoped stacks' and crystalline oxides' values were calculated beforehand in the DFT code, with the same PAW files. A threshold shift is the vacuum step of a blank, which is the same stack with a layer of HfO₂, less this stack's.", "check_against_measurements": "This method missed its check: for six elements, differences between mean shifts were 0.32 V off, where 0.25 was allowed and predicting no change gives 0.44. That supports a large change's direction, and not its size. The other quantities are unchecked. Measured with Al alone, in other stacks: +40 mV for each 10¹⁴/cm² (Suarez-Segovia et al., IEEE Electron Device Letters), and +0.12 V for 0.56 nm of its oxide (Zheng et al., IEEE Transactions on Electron Devices, 2022). No measured shift was compared for Ca.", "limits": "There is no silicon channel, gate metal or fixed charge, and the layer was put at the interface by hand. The potentials have no explicit long-range electrostatics. PET-MAD's energies favour large dipoles more than r²SCAN's do, so it probably exaggerates differences between layers. The slab's free faces can set its gap. The melt's height is fixed by an assumed volume for each oxide, which the added thickness mostly repeats.", "note": "This is one small glass. Its step scatters from glass to glass by 0.6 to 1.2 V, depending on the layer, so only the mean of many is a prediction. A state's shares are as the DFT code divides it among the atoms, and another division would give other shares.", "zero_of_the_shifts": "The blank only adds HfO₂ to HfO₂, which should shift nothing, yet its vacuum step lies 0.26 ± 0.05 V from that of the stack with no layer, for an unknown cause. So the zero of these shifts is unsure by about that much, and those from the blank were mostly more negative than the measured ones. This layer's mean shift is negative from the blank and positive from the stack with no layer, so the calculation doesn't show which way it moves a threshold.", "threshold_shift_of_all_cells_V": {"mean": -0.211, "standard_error": 0.076, "cells": 126, "mean_from_the_stack_with_no_layer": 0.06}, "r2SCAN": {"vacuum_step_hafnia_less_silica_eV": -0.644, "slab_gap_eV": 4.353, "highest_filled_state_shares": {"Si": 0.0, "O": 0.94, "Hf": 0.06, "Ca": 0.0, "Al": 0.0}, "lowest_empty_state_shares": {"Si": 0.0, "O": 0.39, "Hf": 0.61, "Ca": 0.0, "Al": 0.0}, "threshold_shift_V": -0.208, "largest_force_left_eV_per_angstrom": 0.101, "dopants": {"Al": {"effective_coordination_number": 3.97, "oxygen_bond_angstrom": 1.767, "share_of_its_oxygens_on_Si": 0.3, "share_of_its_oxygens_on_Hf": 0.55}, "Ca": {"effective_coordination_number": 4.5, "oxygen_bond_angstrom": 2.3, "share_of_its_oxygens_on_Si": 0.33, "share_of_its_oxygens_on_Hf": 0.67}}, "Si_O_Si_bridges": 45, "oxygens_on_one_Si": 6, "O_O_bonds": 0}, "structure_from_the_learned_potentials": {"cell_angstrom": [10.5, 10.5, 29.0], "elements": "Si O Si O O O O O O Si O O O O Si Si O Si O Si O O O O Si O Si Si O O Si O O Si Si Si O O O Si O Si O O O Si Si Si Si O O O O O O O O O O O Si Si O O Si O O Si O O O O O O O Hf Hf O O Hf O O O Hf O O Hf O Hf O O Hf O Hf O O Hf Hf O O Hf O O Hf O O O O Hf Hf Hf O O O O O Hf O Hf O O O O O O O O Hf Hf O O O Hf Hf Hf O O O O O O Hf Hf O O Ca O O O O Al O O Al O Al Al Al O O O Al Ca", "tags": "0001010000110101000111100111100111110110010100100001100100011101111000111121211111212121212121111122121121212222111221222221121112212212122212221111111111111111111", "positions_angstrom": [[9.522, 5.212, 6.71], [1.116, 10.161, 7.921], [8.882, 2.516, 6.703], [2.33, 9.505, 11.837], [2.77, 6.05, 5.878], [1.701, 7.093, 16.163], [8.828, 3.955, 5.926], [6.67, 3.954, 9.276], [2.35, 8.626, 5.996], [1.227, 9.735, 6.331], [10.458, 7.483, 13.89], [9.058, 5.469, 12.99], [7.623, 1.512, 6.436], [4.091, 8.185, 10.383], [9.323, 7.994, 6.65], [3.417, 4.407, 9.441], [2.025, 3.406, 5.615], [4.542, 7.228, 9.161], [2.175, 1.933, 7.666], [2.928, 0.454, 11.522], [8.552, 1.136, 10.797], [0.696, 1.851, 9.794], [1.997, 1.848, 12.019], [5.944, 7.46, 8.342], [6.15, 8.318, 6.962], [4.054, 0.872, 12.595], [9.466, 7.187, 12.645], [10.392, 8.042, 9.734], [2.88, 0.551, 9.875], [8.635, 5.38, 8.078], [1.447, 2.0, 6.209], [7.227, 9.361, 10.75], [6.219, 2.15, 11.209], [7.02, 9.21, 12.378], [9.171, 4.07, 12.037], [1.224, 2.876, 10.959], [1.71, 0.561, 5.488], [4.279, 3.088, 9.78], [5.606, 8.598, 12.823], [3.375, 7.465, 6.446], [9.518, 6.581, 5.868], [7.532, 1.598, 11.976], [7.717, 8.217, 6.542], [4.343, 5.703, 9.733], [3.365, 7.484, 8.071], [2.111, 4.739, 6.592], [2.572, 8.057, 11.072], [8.258, 4.146, 9.053], [6.875, 0.624, 7.602], [3.033, 4.495, 7.887], [9.944, 7.774, 8.156], [7.251, 0.28, 12.9], [0.201, 3.575, 12.009], [5.924, 9.937, 7.055], [8.842, 2.826, 8.301], [9.83, 9.512, 10.122], [4.935, 7.755, 5.991], [0.576, 4.932, 7.09], [10.242, 9.147, 5.962], [1.479, 8.025, 9.832], [8.407, 10.227, 10.01], [5.809, 2.659, 9.725], [5.98, 1.523, 8.595], [9.845, 7.138, 11.052], [4.883, 7.928, 14.152], [8.828, 4.428, 10.523], [8.174, 8.147, 12.861], [1.67, 0.915, 8.818], [10.326, 1.927, 6.332], [8.086, 10.448, 8.448], [2.086, 4.099, 10.346], [2.344, 6.822, 11.993], [8.554, 9.178, 16.15], [10.187, 6.678, 17.58], [1.473, 4.644, 23.508], [1.254, 10.456, 18.117], [8.478, 6.089, 21.977], [8.446, 8.876, 19.64], [10.089, 1.01, 17.592], [10.248, 7.683, 19.444], [6.694, 8.967, 17.797], [1.558, 1.135, 19.792], [6.721, 2.253, 21.502], [1.487, 5.395, 17.552], [1.466, 2.2, 23.445], [3.663, 8.702, 17.516], [3.222, 3.496, 23.084], [1.432, 6.324, 19.703], [6.723, 3.503, 23.088], [8.892, 4.113, 15.85], [4.976, 9.895, 23.504], [3.189, 2.22, 19.288], [10.22, 7.496, 21.486], [3.277, 7.595, 19.349], [8.255, 1.078, 19.777], [10.191, 9.09, 17.994], [8.462, 10.329, 18.126], [4.997, 10.154, 18.221], [6.726, 10.223, 21.691], [8.479, 9.901, 23.502], [6.678, 2.278, 19.354], [3.226, 4.967, 21.692], [3.407, 6.02, 18.022], [6.805, 7.647, 19.43], [10.222, 10.222, 21.68], [7.199, 3.953, 18.352], [3.221, 2.246, 21.496], [8.54, 6.302, 19.715], [4.976, 0.838, 21.982], [10.226, 8.75, 23.07], [1.474, 0.834, 21.969], [10.215, 2.25, 21.49], [1.653, 8.857, 19.4], [1.63, 4.542, 15.703], [6.598, 0.983, 17.784], [8.474, 2.208, 23.453], [4.976, 6.086, 21.981], [3.263, 0.758, 17.861], [3.227, 8.748, 23.074], [6.736, 7.501, 21.495], [3.229, 7.494, 21.491], [3.228, 10.219, 21.683], [4.97, 4.647, 23.512], [3.502, 8.672, 14.532], [4.984, 8.811, 19.7], [1.475, 7.453, 23.44], [4.954, 1.028, 19.817], [10.268, 8.111, 15.993], [8.704, 5.129, 17.616], [8.486, 7.457, 23.452], [6.725, 4.974, 21.698], [10.387, 4.202, 18.044], [8.474, 0.842, 21.976], [1.475, 6.081, 21.973], [5.225, 5.042, 18.087], [4.969, 2.204, 23.458], [4.86, 3.488, 19.265], [4.981, 7.454, 23.45], [8.475, 4.651, 23.509], [10.225, 4.968, 21.688], [5.143, 6.272, 19.82], [6.731, 8.751, 23.08], [10.221, 3.497, 23.08], [1.477, 9.895, 23.495], [2.42, 1.957, 15.148], [0.138, 2.718, 16.252], [1.279, 9.607, 16.136], [8.275, 2.879, 12.691], [6.665, 4.742, 14.15], [4.626, 4.32, 16.22], [7.245, 7.904, 16.357], [4.429, 6.366, 14.044], [6.761, 6.46, 17.646], [3.03, 3.442, 15.921], [5.922, 8.092, 15.339], [3.18, 2.079, 13.57], [2.703, 8.567, 16.044], [5.024, 4.781, 14.482], [2.519, 3.397, 17.757], [3.768, 3.694, 13.891], [8.435, 6.64, 15.713], [8.174, 5.199, 14.694], [2.099, 6.155, 13.987]]}, "structure_after_r2SCAN": {"cell_angstrom": [10.5, 10.5, 29.0], "elements": "Si O Si O O O O O O Si O O O O Si Si O Si O Si O O O O Si O Si Si O O Si O O Si Si Si O O O Si O Si O O O Si Si Si Si O O O O O O O O O O O Si Si O O Si O O Si O O O O O O O Hf Hf O O Hf O O O Hf O O Hf O Hf O O Hf O Hf O O Hf Hf O O Hf O O Hf O O O O Hf Hf Hf O O O O O Hf O Hf O O O O O O O O Hf Hf O O O Hf Hf Hf O O O O O O Hf Hf O O Ca O O O O Al O O Al O Al Al Al O O O Al Ca", "tags": "0001010000110101000111100111100111110110010100100001100100011101111000111121211111212121212121111122121121212222111221222221121112212212122212221111111111111111111", "positions_angstrom": [[9.522, 5.212, 6.71], [1.116, 10.161, 7.921], [8.882, 2.516, 6.703], [2.286, 9.481, 11.782], [2.77, 6.05, 5.878], [1.892, 7.058, 15.912], [8.828, 3.955, 5.926], [6.67, 3.954, 9.276], [2.35, 8.626, 5.996], [1.227, 9.735, 6.331], [10.629, 7.471, 13.685], [9.184, 5.454, 12.874], [7.623, 1.512, 6.436], [4.103, 8.222, 10.351], [9.323, 7.994, 6.65], [3.432, 4.405, 9.439], [2.025, 3.406, 5.615], [4.542, 7.228, 9.161], [2.175, 1.933, 7.666], [2.973, 0.385, 11.441], [8.61, 1.148, 10.762], [0.71, 1.832, 9.799], [2.093, 1.8, 11.962], [5.944, 7.46, 8.342], [6.15, 8.318, 6.962], [4.164, 0.765, 12.441], [9.565, 7.154, 12.524], [10.438, 8.065, 9.688], [2.91, 0.515, 9.81], [8.635, 5.38, 8.078], [1.447, 2.0, 6.209], [7.332, 9.339, 10.674], [6.277, 2.144, 11.201], [7.131, 9.167, 12.284], [9.243, 4.016, 11.999], [1.283, 2.839, 10.951], [1.71, 0.561, 5.488], [4.295, 3.089, 9.791], [5.718, 8.498, 12.583], [3.375, 7.465, 6.446], [9.518, 6.581, 5.868], [7.591, 1.572, 11.951], [7.717, 8.217, 6.542], [4.351, 5.706, 9.73], [3.365, 7.484, 8.071], [2.111, 4.739, 6.592], [2.578, 8.056, 10.999], [8.258, 4.146, 9.053], [6.875, 0.624, 7.602], [3.033, 4.495, 7.887], [9.944, 7.774, 8.156], [7.332, 0.228, 12.847], [0.267, 3.505, 12.022], [5.924, 9.937, 7.055], [8.842, 2.826, 8.301], [9.922, 9.548, 10.093], [4.935, 7.755, 5.991], [0.576, 4.932, 7.09], [10.242, 9.147, 5.962], [1.519, 8.055, 9.744], [8.489, 10.242, 9.978], [5.824, 2.652, 9.732], [5.98, 1.523, 8.595], [9.884, 7.111, 10.931], [5.015, 7.843, 13.912], [8.901, 4.374, 10.494], [8.286, 8.113, 12.775], [1.67, 0.915, 8.818], [10.326, 1.927, 6.332], [8.086, 10.448, 8.448], [2.097, 4.085, 10.332], [2.366, 6.754, 11.817], [8.742, 9.153, 15.844], [10.388, 6.656, 17.304], [1.706, 4.569, 23.18], [1.484, 10.431, 17.797], [8.712, 6.014, 21.65], [8.662, 8.821, 19.313], [10.317, 0.975, 17.26], [10.467, 7.665, 19.138], [6.906, 8.936, 17.492], [1.786, 1.07, 19.472], [6.954, 2.178, 21.174], [1.687, 5.38, 17.316], [1.7, 2.125, 23.118], [3.855, 8.692, 17.207], [3.455, 3.421, 22.756], [1.658, 6.264, 19.377], [6.956, 3.428, 22.761], [9.025, 4.075, 15.62], [5.209, 9.819, 23.177], [3.419, 2.167, 19.003], [10.453, 7.421, 21.159], [3.509, 7.561, 19.03], [8.48, 1.033, 19.444], [10.408, 9.084, 17.696], [8.68, 10.306, 17.811], [5.217, 10.125, 17.896], [6.959, 10.148, 21.364], [8.712, 9.826, 23.175], [6.892, 2.224, 19.043], [3.459, 4.892, 21.365], [3.642, 6.003, 17.7], [7.013, 7.609, 19.119], [10.456, 10.147, 21.353], [7.4, 3.926, 18.09], [3.454, 2.171, 21.169], [8.755, 6.245, 19.393], [5.21, 0.762, 21.655], [10.459, 8.674, 22.743], [1.707, 0.759, 21.642], [10.448, 2.175, 21.163], [1.867, 8.795, 19.066], [1.817, 4.482, 15.463], [6.811, 0.96, 17.453], [8.708, 2.133, 23.126], [5.21, 6.01, 21.653], [3.497, 0.753, 17.543], [3.461, 8.673, 22.747], [6.97, 7.426, 21.168], [3.463, 7.419, 21.164], [3.461, 10.144, 21.356], [5.203, 4.571, 23.185], [3.658, 8.629, 14.249], [5.2, 8.772, 19.375], [1.709, 7.378, 23.112], [5.188, 0.966, 19.499], [10.458, 8.108, 15.739], [8.907, 5.104, 17.407], [8.719, 7.382, 23.125], [6.958, 4.898, 21.371], [10.588, 4.171, 17.774], [8.707, 0.766, 21.648], [1.708, 6.005, 21.646], [5.439, 4.99, 17.802], [5.202, 2.128, 23.13], [5.083, 3.429, 18.966], [5.214, 7.378, 23.123], [8.708, 4.576, 23.182], [10.458, 4.892, 21.361], [5.364, 6.217, 19.509], [6.964, 8.676, 22.753], [10.455, 3.422, 22.752], [1.71, 9.819, 23.167], [2.643, 1.899, 14.992], [0.291, 2.718, 15.96], [1.475, 9.578, 15.817], [8.354, 2.836, 12.673], [6.799, 4.762, 13.916], [4.81, 4.23, 15.947], [7.431, 7.882, 16.067], [4.537, 6.294, 13.81], [6.947, 6.426, 17.348], [3.203, 3.388, 15.747], [6.086, 8.024, 15.066], [3.359, 2.016, 13.412], [2.88, 8.526, 15.76], [5.154, 4.71, 14.216], [2.716, 3.402, 17.545], [3.94, 3.633, 13.576], [8.622, 6.625, 15.472], [8.289, 5.183, 14.523], [2.227, 6.062, 13.797]]}, "run_times": ["melt and quench of 2 cells with the learned potential PET-MAD, 64 runs (163 atoms): 1,989 to 5,285 s each on 4 vCPUs (AMD EPYC, Intel Xeon).", "r²SCAN relaxation, 127 runs (163 atoms): 100 to 832 s each on 16 vCPUs (AMD EPYC, Intel Xeon).", "HSE06 single point, 4 runs (163 atoms): 403 to 799 s each on 16 vCPUs (AMD EPYC, Intel Xeon)."]}